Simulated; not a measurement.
{"formula": "SrNiRhGe2", "space_group": "P4/nmm", "property": "optical response and colour of a metal", "method": {"name": "r²SCAN", "program": "dft", "known_error": "In our tests on 21 metals, its reflectance near 633 nm missed the measured one by 4 percentage points in the median, but by 19 to 28 in copper, TiN and AuAl₂, and in an earlier test by 38 in VN."}, "notes": ["The spectrum is that of independent particles, without local fields or spin–orbit coupling. The free electrons' damping isn't calculated, but taken as 0.1 eV. The transitions between bands are smeared by 0.1 eV, and their lifetimes, which would smooth peaks and dips, are left out.", "A reflectance is a flat surface's at normal incidence, and the colour is that of its mirror reflection in daylight. They and ε are means over polarisations. The film is free-standing and has that mean ε, and the sunlight is AM1.5G. The sphere is far smaller than the wavelength, and a value for a range is a mean over photon energy.", "The lowest plasmon is taken as the first energy at which ε₁ rises through zero with an ε₂ under 2, or under 5 if that zero is sharp. The strongest peak of energy loss can lie far higher. Over 8 eV ε₁ often grazes zero, so the plasmon can be many eV wide, and another zero could have counted. Its energy hasn't been tested against measurement."], "values": {"unscreened_plasma_energy_of_free_electrons_eV": 4.05, "least_unscreened_plasma_energy_over_polarisations_eV": 3.27, "polarisation_of_plasmon_and_onset": "across c", "lowest_plasmon_eV": 14.35, "interband_onset_eV": null, "reflectance_percent": {"450 nm": 45, "550 nm": 53, "633 nm": 57, "650 nm": 57}, "permittivity_at_633_nm": {"ε1": -5.2, "ε2": 15}, "interband_ε2": {"0.5 eV": 43, "0.75 eV": 48, "1 eV": 31, "1.25 eV": 37, "1.5 eV": 23, "2 eV": 14, "3 eV": 9.3, "5 eV": 7.3}, "plasmonic_quality_−ε1/ε2_at_633_nm": 0.35, "colour_CIELAB": {"L*": 78, "a*": 2, "b*": 8, "C*": 9}, "sunlight_absorbed_by_an_opaque_piece_percent": 41, "daylight_through_a_10_nm_film_percent": 35, "width_of_hyperbolic_range_eV": 0.0, "absorption_of_a_small_sphere_in_water_um2_per_um3": {"400 to 700 nm": 24, "700 to 1350 nm": 5.3}, "mean_interband_ε2_from_800_to_2500_nm": 38}, "structure": {"origin_choice": 2, "cell": {"a": 4.206, "c": 10.087}, "sites": [["Sr", "2c", 0.25, 0.25, 0.2565], ["Rh", "2a", 0.75, 0.25, 0], ["Ni", "2c", 0.25, 0.25, 0.6197], ["Ge", "2b", 0.75, 0.25, 0.5], ["Ge", "2c", 0.25, 0.25, 0.8703]], "relaxed_in": "r²SCAN", "starting_structure": "a guess, made by putting other elements into a known structure and scaling its cell"}, "ground_state": {"method": "r²SCAN", "program": "dft", "energy_above_hull_meV_per_atom": 27, "magnetic_order": "none"}, "notes_on_the_results": {"notes": ["The free electrons' plasma energy is 4.05 eV (4.4 across c and 3.3 along c). The plasmon is given for light polarised across c, where the crystal conducts best. That polarisation's ε₁ first rises through zero at 3.74 eV, but with an ε₂ of 7.2 that is too damped to count as a plasmon. The lowest zero that is sharp, or has little loss, is the plasmon at 14.35 eV.", "Up to 8 eV, the mean ε₂ of the transitions between bands has local peaks of 54 at 0.6 eV and 8.5 at 4.1 eV. For light polarised across c, the ε₂ of the transitions between bands is already over 1 at 0.3 eV, the lowest energy that is looked at, so no onset is given. A clear window, in which it stays under 1 just above the plasmon, is looked for only where the plasmon lies under 5 eV.", "The absorption of a small sphere of it in water has no strong, clear peak between 0.5 and 5 eV, but rises to 62 μm² per μm³ by 5 eV. The sphere's plasmon needs ε₁ near −3.5 and a small ε₂.", "From 4.08 eV to 5.13 eV, ε₁ is negative for one polarisation and positive for another, and that is the widest of several such stretches. But to count as hyperbolic it has to be larger in size than ε₂ in both, and no such range is 0.05 eV wide. Within that stretch it comes nearest at 4.68 eV, where ε is −2.0 + 6.5i across c and 4.6 + 7.6i along c."]}, "run_times": {"this_property": ["r²SCAN single point with independent-particle optics (10 atoms, 300 k-points, 75-point k-mesh for the optics, 159 bands, k·p interpolation between the k-points): 2.5 min on 4 vCPUs (Intel Xeon)."]}}